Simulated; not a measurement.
{"formula": "Zn5Te4Se", "space_group": "P3m1", "property": "infrared spectrum", "method": {"name": "r²SCAN+rVV10, from the harmonic vibrations at Γ and the Born charges, with the response to a field in r²SCAN", "program": "dft", "known_error": "In our tests of r²SCAN on 200 measured infrared and Raman lines of 41 crystals, half of the frequencies were within 1.6% and nine in ten within 7%, soft ones worst, but no intensity was compared with a measurement."}, "notes": ["By symmetry, the optical modes are 19A1 + 19E, seen in both Raman and infrared spectra.", "Only a few kinds of bond are examined in naming a mode's motion, so it may also stretch others.", "The lines are at their harmonic, transverse frequencies. Stability away from Γ wasn't calculated. Intensities are areas, averaged over directions and for a mole of the formula as it's written. A relative one has the largest as 100. Brackets give the direction of the field that is absorbed. Only the main shares of the kinetic energy are given.", "The values leave out spin–orbit coupling.", "The remaining notes are on the crystal's structure and ground state.", "Without spin–orbit coupling, a narrow gap in r²SCAN+rVV10 of a compound of Sb, Te, Hg or Tl can be too wide as well as too narrow.", "With spin–orbit coupling a gap in r²SCAN+rVV10 is usually too narrow, so it needn't be nearer the real one than the gap without."], "caution": "Some of these results are doubtful; see the notes after them.", "values": {"infrared_active_lines": 38, "strongest_line_cm-1": 188, "its_intensity_km_per_mol": 510, "total_intensity_km_per_mol": 1395, "highest_polar_longitudinal_frequency_cm-1": 232, "lines": [{"frequency_cm-1": 18, "symmetry": "E (⊥ c)", "relative_intensity": 0, "raman_active": true, "kinetic_energy": "Te 60%, Zn 35%"}, {"frequency_cm-1": 18, "symmetry": "E (⊥ c)", "relative_intensity": 0, "raman_active": true, "kinetic_energy": "Te 53%, Zn 37%"}, {"frequency_cm-1": 31, "symmetry": "E (⊥ c)", "relative_intensity": 0, "raman_active": true, "kinetic_energy": "Te 62%, Zn 35%"}, {"frequency_cm-1": 31, "symmetry": "E (⊥ c)", "relative_intensity": 0, "raman_active": true, "kinetic_energy": "Te 55%, Zn 37%"}, {"frequency_cm-1": 38, "symmetry": "E (⊥ c)", "relative_intensity": 0, "raman_active": true, "kinetic_energy": "Te 63%, Zn 36%"}, {"frequency_cm-1": 39, "symmetry": "E (⊥ c)", "relative_intensity": 0, "raman_active": true, "kinetic_energy": "Te 60%, Zn 37%"}, {"frequency_cm-1": 40, "symmetry": "E (⊥ c)", "relative_intensity": 0, "raman_active": true, "kinetic_energy": "Te 62%, Zn 37%"}, {"frequency_cm-1": 41, "symmetry": "A1 (∥ c)", "relative_intensity": 0, "raman_active": true, "kinetic_energy": "Te 60%, Zn 35%"}, {"frequency_cm-1": 42, "symmetry": "A1 (∥ c)", "relative_intensity": 0, "raman_active": true, "kinetic_energy": "Te 52%, Zn 36%"}, {"frequency_cm-1": 44, "symmetry": "E (⊥ c)", "relative_intensity": 0, "raman_active": true, "kinetic_energy": "Zn 47%, Se 33%, Te 20%"}, {"frequency_cm-1": 46, "symmetry": "E (⊥ c)", "relative_intensity": 0, "raman_active": true, "kinetic_energy": "Zn 47%, Se 28%, Te 25%"}, {"frequency_cm-1": 78, "symmetry": "A1 (∥ c)", "relative_intensity": 0, "raman_active": true, "kinetic_energy": "Te 64%, Zn 33%"}, {"frequency_cm-1": 81, "symmetry": "A1 (∥ c)", "relative_intensity": 0, "raman_active": true, "kinetic_energy": "Te 51%, Zn 36%"}, {"frequency_cm-1": 110, "symmetry": "A1 (∥ c)", "relative_intensity": 0, "raman_active": true, "kinetic_energy": "Te 66%, Zn 32%"}, {"frequency_cm-1": 115, "symmetry": "A1 (∥ c)", "relative_intensity": 0, "raman_active": true, "kinetic_energy": "Te 46%, Zn 37%, Se 17%"}, {"frequency_cm-1": 136, "symmetry": "A1 (∥ c)", "relative_intensity": 0, "raman_active": true, "kinetic_energy": "Te 52%, Zn 34%"}, {"frequency_cm-1": 136, "symmetry": "A1 (∥ c)", "relative_intensity": 0, "raman_active": true, "kinetic_energy": "Te 66%, Zn 28%"}, {"frequency_cm-1": 147, "symmetry": "A1 (∥ c)", "relative_intensity": 0, "raman_active": true, "kinetic_energy": "Te 44%, Zn 35%, Se 21%"}, {"frequency_cm-1": 166, "symmetry": "E (⊥ c)", "relative_intensity": 2, "raman_active": true, "kinetic_energy": "Se 50%, Zn 50%", "motion": "stretches Zn–Se"}, {"frequency_cm-1": 166, "symmetry": "E (⊥ c)", "relative_intensity": 36, "raman_active": true, "kinetic_energy": "Se 50%, Zn 49%", "motion": "stretches Zn–Se"}, {"frequency_cm-1": 180, "symmetry": "A1 (∥ c)", "relative_intensity": 51, "raman_active": true, "kinetic_energy": "Zn 69%, Te 31%", "motion": "stretches Zn–Te"}, {"frequency_cm-1": 182, "symmetry": "E (⊥ c)", "relative_intensity": 1, "raman_active": true, "kinetic_energy": "Zn 63%, Te 37%", "motion": "stretches Zn–Te"}, {"frequency_cm-1": 183, "symmetry": "E (⊥ c)", "relative_intensity": 0, "raman_active": true, "kinetic_energy": "Zn 63%, Te 37%", "motion": "stretches Zn–Te"}, {"frequency_cm-1": 184, "symmetry": "E (⊥ c)", "relative_intensity": 0, "raman_active": true, "kinetic_energy": "Zn 64%, Te 36%", "motion": "stretches Zn–Te"}, {"frequency_cm-1": 184, "symmetry": "E (⊥ c)", "relative_intensity": 21, "raman_active": true, "kinetic_energy": "Zn 65%, Te 34%", "motion": "stretches Zn–Te"}, {"frequency_cm-1": 185, "symmetry": "E (⊥ c)", "relative_intensity": 0, "raman_active": true, "kinetic_energy": "Zn 65%, Te 35%", "motion": "stretches Zn–Te"}, {"frequency_cm-1": 186, "symmetry": "A1 (∥ c)", "relative_intensity": 17, "raman_active": true, "kinetic_energy": "Zn 76%, Te 24%", "motion": "stretches Zn–Te"}, {"frequency_cm-1": 186, "symmetry": "E (⊥ c)", "relative_intensity": 12, "raman_active": true, "kinetic_energy": "Zn 65%, Te 35%", "motion": "stretches Zn–Te"}, {"frequency_cm-1": 187, "symmetry": "E (⊥ c)", "relative_intensity": 0, "raman_active": true, "kinetic_energy": "Zn 66%, Te 34%", "motion": "stretches Zn–Te"}, {"frequency_cm-1": 188, "symmetry": "E (⊥ c)", "relative_intensity": 100, "raman_active": true, "kinetic_energy": "Zn 66%, Te 34%", "motion": "stretches Zn–Te"}, {"frequency_cm-1": 189, "symmetry": "A1 (∥ c)", "relative_intensity": 2, "raman_active": true, "kinetic_energy": "Zn 73%, Te 27%", "motion": "stretches Zn–Te"}, {"frequency_cm-1": 195, "symmetry": "A1 (∥ c)", "relative_intensity": 8, "raman_active": true, "kinetic_energy": "Zn 69%, Te 29%", "motion": "stretches Zn–Te"}, {"frequency_cm-1": 197, "symmetry": "A1 (∥ c)", "relative_intensity": 11, "raman_active": true, "kinetic_energy": "Zn 64%, Te 30%", "motion": "stretches Zn–Te"}, {"frequency_cm-1": 201, "symmetry": "A1 (∥ c)", "relative_intensity": 0, "raman_active": true, "kinetic_energy": "Zn 68%, Te 31%", "motion": "stretches Zn–Te"}, {"frequency_cm-1": 206, "symmetry": "A1 (∥ c)", "relative_intensity": 0, "raman_active": true, "kinetic_energy": "Zn 67%, Te 32%", "motion": "stretches Zn–Te"}, {"frequency_cm-1": 209, "symmetry": "A1 (∥ c)", "relative_intensity": 0, "raman_active": true, "kinetic_energy": "Zn 66%, Te 33%", "motion": "stretches Zn–Te"}, {"frequency_cm-1": 226, "symmetry": "A1 (∥ c)", "relative_intensity": 9, "raman_active": true, "kinetic_energy": "Zn 55%, Se 39%", "motion": "stretches Zn–Se"}, {"frequency_cm-1": 231, "symmetry": "A1 (∥ c)", "relative_intensity": 0, "raman_active": true, "kinetic_energy": "Zn 53%, Se 45%", "motion": "stretches Zn–Se"}]}, "structure": {"cell": {"a": 4.231, "c": 34.802}, "sites": [["Zn", "1a", 0, 0, 0], ["Zn", "1a", 0, 0, 0.193], ["Zn", "1a", 0, 0, 0.3863], ["Zn", "1a", 0, 0, 0.5911], ["Zn", "1a", 0, 0, 0.7955], ["Zn", "1b", "1/3", "2/3", 0.1024], ["Zn", "1b", "1/3", "2/3", 0.2957], ["Zn", "1b", "1/3", "2/3", 0.4888], ["Zn", "1b", "1/3", "2/3", 0.6933], ["Zn", "1b", "1/3", "2/3", 0.8978], ["Te", "1a", 0, 0, 0.0756], ["Te", "1a", 0, 0, 0.2689], ["Te", "1a", 0, 0, 0.4622], ["Te", "1a", 0, 0, 0.6666], ["Te", "1a", 0, 0, 0.8711], ["Te", "1b", "1/3", "2/3", 0.5644], ["Te", "1b", "1/3", "2/3", 0.7689], ["Te", "1b", "1/3", "2/3", 0.9733], ["Se", "1b", "1/3", "2/3", 0.1728], ["Se", "1b", "1/3", "2/3", 0.3661]], "relaxed_in": "r²SCAN+rVV10", "starting_structure": "a calculated one from the Alexandria database"}, "ground_state": {"method": "r²SCAN+rVV10", "program": "dft", "energy_above_hull_meV_per_atom": 23, "magnetic_order": "none"}, "notes_on_the_results": {"notes": ["The Born charges, as means over directions and each element's atoms, are 1.97 for Zn, −1.89 for Te and −2.28 for Se.", "The lowest vibration at Γ, at 18 cm⁻¹, is too near zero to tell whether the crystal would distort.", "The remaining notes are on the crystal's structure and ground state.", "The ground state's band edges weren't searched for again with spin–orbit coupling, so its gap with that may be too wide."]}, "run_times": {"this_property": ["r²SCAN+rVV10 finite-difference Γ-point phonons with their ground state (20 atoms, 64 k-points): 6.3 min on 16 vCPUs (AMD EPYC).", "r²SCAN DFPT permittivity and Born charges with their ground state (20 atoms, 64 k-points, 242-point k-mesh for the density and further k-points of its own for the field's response): 10 s on one H100 GPU.", "Together these used 1.7 vCPU-hours and 10 s of an H100."]}}